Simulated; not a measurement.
{"formula": "AlPSe4", "space_group": "P222", "property": "refractive index and optical absorption", "method": {"name": "r²SCAN+rVV10 by independent particles, moved to HSE06's gap, without excitons, local fields, phonons or spin–orbit coupling", "program": "dft", "known_error": "In our tests on 54 crystals with direct gaps over 1.2 eV, it missed the refractive index measured below the gap by 3% on average, while Abbe numbers were about a quarter too high, and absorption near the edge was often only half the measured."}, "notes": ["Local fields would lower the index and the absorption most for light polarised perpendicular to its chains.", "The onsets share the error of HSE06's gap. In our tests on 150 semiconductors to which it gave 1 to 4 eV, HSE06 missed the measured gap by 0.3 eV on average, and was up to about 1 eV too narrow in ionic ones.", "Coordinates of k are in the reciprocal axes of the conventional cell.", "The remaining notes are on the crystal's structure and ground state.", "The gap in r²SCAN+rVV10 is typically 20 to 30% too narrow, by our tests."], "caution": "The crystal's structure or ground state is in some doubt; see the notes after the results.", "values": {"refractive_index_at_long_wavelengths": 2.31, "electronic_permittivity": 5.35, "refractive_index_at_589_nm": 2.45, "refractive_index_at_589_nm_by_polarisation": {"along a": 2.48, "along b": 2.5, "along c": 2.38}, "birefringence_at_long_wavelengths": 0.124, "birefringence_at_589_nm": 0.124, "abbe_number": null, "onset_of_direct_absorption_at_1_per_μm_eV": 2.74, "onset_above_band_gap_eV": 0.23, "onset_of_direct_absorption_at_10_per_μm_eV": 3.23, "direct_absorption_at_589_nm_per_μm": 0, "efficiency_of_an_ideal_solar_cell_0.5_μm_thick_by_direct_absorption_percent": 7.7}, "structure": {"cell": {"a": 5.997, "b": 5.991, "c": 9.444}, "sites": [["Al", "1a", 0, 0, 0], ["Al", "1f", 0.5, 0, 0.5], ["P", "1b", 0.5, 0, 0], ["P", "1h", 0.5, 0.5, 0.5], ["Se", "4u", 0.2697, 0.2148, 0.8743], ["Se", "4u", 0.2806, 0.2711, 0.3775]], "relaxed_in": "r²SCAN+rVV10", "starting_structure": "a calculated one from the Alexandria database"}, "ground_state": {"method": "r²SCAN+rVV10", "program": "dft", "energy_above_hull_meV_per_atom": 31, "magnetic_order": "none"}, "notes_on_the_results": {"notes": ["Every transition is moved up by 0.68 eV, which makes the least direct gap 2.57 eV, as in HSE06. The band gap in HSE06 is 2.51 eV, and without phonons nothing is absorbed between the two.", "The transition across r²SCAN+rVV10's least direct gap, at the zone-boundary point k = (0.5, 0, 0), is weak: its Kane energy 2|p|²/m is 0.05 eV, as a mean over polarisations (0.00 along a, 0.16 along b and 0.00 along c). The first transition at that point whose mean Kane energy is 1 eV or more lies 2.08 eV higher.", "Some polarisation reaches 1 per μm at 2.73 eV, and at 3.02 eV all of them do, a spread of 0.30 eV. By axis, it is first reached at 2.78 eV along a, 3.02 eV along b and 2.73 eV along c.", "Up to 10 eV, the mean ε₂, smoothed by 0.1 eV, has peaks of 1.9 at 3.4 eV, 6.6 at 5.2 eV and 8.2 at 7.6 eV.", "The mean index rises by 0.1439 from 656 to 486 nm, for an Abbe number of 10.1, which doesn't count, since the crystal absorbs at or near those wavelengths.", "Sunlight (AM1.5G) offers 6.0 mA/cm² above the band gap of 2.51 eV, of which a film 500 nm thick on a mirror, with no reflection at its front, absorbs 3.8 by direct transitions. With only the radiative loss of a perfect absorber with that gap, a film's efficiency would be 7.7%.", "The remaining notes are on the crystal's structure and ground state.", "The crystal lies 31 meV per atom above another structure of this formula, one built by analogy with a form of AlPS₄, in space group P-42c."]}, "run_times": {"this_property": ["HSE06 single point with band energies (12 atoms, 32 k-points, bands at 2 k-points): 34 s on 16 vCPUs (Intel Xeon).", "r²SCAN+rVV10 single point with independent-particle optics (12 atoms, 75 k-points, 133 bands, k·p interpolation between the k-points): 1.9 min on 4 vCPUs (Intel Xeon).", "r²SCAN+rVV10 single point with independent-particle optics (12 atoms, 75 k-points, 1 k-point for the optics, 23 empty bands): 60 s on 4 vCPUs (Intel Xeon).", "Together these used 21 vCPU-minutes."]}}